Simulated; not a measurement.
{"formula": "Ba3TeS2", "space_group": "Immm", "property": "effective masses", "method": {"name": "r²SCAN+rVV10 without spin–orbit coupling or phonons, as the bare bands' conductivity masses, averaged over each edge's carriers at 300 K", "program": "The DFT code and BoltzTraP2 26.3.1", "known_error": "In our tests against HSE06 with spin–orbit coupling, r²SCAN's mean masses were 8% off for the electrons of 12 semiconductors and 13% off for the holes of nine, which were mostly too light."}, "notes": ["A carrier's mass is the harmonic mean over directions.", "The distance to the next band is the least at one k-point, among the states within 0.1 eV of the edge.", "Spin–orbit coupling on its heavy atoms can change the masses markedly.", "Coordinates of k are in the reciprocal axes of the conventional cell.", "The remaining notes are on the crystal's structure and ground state.", "The gap in r²SCAN+rVV10 is typically 20 to 30% too narrow, by our tests.", "With spin–orbit coupling a gap in r²SCAN+rVV10 is usually too narrow, so it needn't be nearer the real one than the gap without."], "caution": "The crystal's structure or ground state is in some doubt; see the notes after the results.", "structure": {"cell": {"a": 4.641, "b": 6.661, "c": 14.014}, "sites": [["Ba", "2a", 0, 0, 0], ["Ba", "4i", 0, 0, 0.3182], ["Te", "2d", 0.5, 0, 0.5], ["S", "4j", 0.5, 0, 0.165]], "relaxed_in": "r²SCAN+rVV10", "starting_structure": "a calculated one from the Alexandria database"}, "values": {"electron_mass_mₑ": 0.45, "electron_masses_by_direction_mₑ": {"along b": 0.35, "along a": 0.49, "along c": 0.54}, "electron_density_of_states_mass_mₑ": 0.89, "effective_density_of_conduction_states_at_300_K_per_cm3": 2.1e+19, "conduction_bottom_at": "zone-boundary point k = (0.5, 0, 0.5)", "distance_to_the_next_conduction_band_eV": 0.41, "hole_mass_mₑ": 0.74, "hole_masses_by_direction_mₑ": {"along a": 0.37, "along c": 1.1, "along b": 2.0}, "hole_density_of_states_mass_mₑ": 0.87, "effective_density_of_valence_states_at_300_K_per_cm3": 2.1e+19, "valence_top_at": "Γ", "distance_to_the_next_valence_band_eV": 0.07}, "ground_state": {"method": "r²SCAN+rVV10", "program": "dft", "energy_above_hull_meV_per_atom": 45, "magnetic_order": "none"}, "notes_on_the_results": {"notes": ["The remaining notes are on the crystal's structure and ground state.", "Another structure of this formula, one from OQMD in space group P-3m1, lies 18 meV per atom below the crystal."]}, "run_times": {"this_property": ["r²SCAN+rVV10 single point with band energies (6 atoms, 48 k-points, bands at 50 k-points): 13 s on 4 vCPUs (AMD EPYC).", "r²SCAN+rVV10 single point with band energies, 5 runs (6 atoms, 48 k-points): from 8 s (bands at 225 k-points) to 13 s (bands at 320 k-points) on 16 vCPUs (AMD EPYC), summing to 48 s.", "BoltzTraP2, band interpolation and Boltzmann transport (6 atoms, 5 bands, 749 irreducible k-points): 25 s on 4 vCPUs (AMD EPYC).", "Together these used 15 vCPU-minutes."]}}